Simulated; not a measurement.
{"formula": "CuCoP2O7", "space_group": "P1", "property": "dielectric response", "method": {"name": "r²SCAN+U (U = 2.3 eV on Co) finite displacements for the vibrations and the Born charges, by forces and Berry phases, and HSE06 perturbation theory for the electronic permittivity, at 0 K, in its magnetic order", "program": "dft", "known_error": "In our tests of this method on magnetic insulators in which HSE06 gave a value, most of them with a U, the electronic permittivity was typically 5% from the measured one (12 crystals, whose mean errors reached 10%), and the static one typically 7% (15, many measured at room temperature, whose mean errors reached 21%)."}, "notes": ["Perturbation theory here doesn't take r²SCAN with spin, so the electronic permittivity is HSE06's, on the same structure.", "The indices and the reflectance, at normal incidence, hold well below the gap and above the vibrations, and the polarisability is by Clausius and Mossotti's relation. A single permittivity is a mean over directions, and the single index and the reflectance follow from the mean electronic permittivity. The principal indices are listed lowest first, and the birefringence is their spread.", "Tensors have x along a and y in the plane of a and b, and a Born tensor is that of the atom at its site's listed position, with a row for each direction of the field. An element's sites are numbered in the structure's order.", "The listed frequencies are harmonic, at Γ and transverse, with each degenerate set given once. Stability away from Γ wasn't calculated.", "The static permittivity is for a cell that keeps its shape, so it leaves out any part from a piezoelectric strain.", "The remaining notes are on the crystal's structure and ground state.", "r²SCAN binds monovalent Cu in oxides too weakly against divalent Cu and the metal, by about 0.1 eV for each Cu atom in our test against measurement. So it makes Cu₂O unstable against CuO and Cu, though the real one is stable.", "r²SCAN+U can choose the wrong magnetic order, or give one to a crystal that really has none."], "caution": "Some of these results are doubtful; see the notes after them.", "structure": {"cell": {"a": 4.553, "b": 5.234, "c": 5.409, "alpha": 101.3, "beta": 100.85, "gamma": 101.11}, "sites": [["Cu", "1a", 0, 0, 0], ["Co", "1a", 0.9899, 0.6452, 0.4061], ["P", "1a", 0.4231, 0.512, 0.8951], ["P", "1a", 0.6039, 0.0998, 0.4764], ["O", "1a", 0.2427, 0.3544, 0.0471], ["O", "1a", 0.2398, 0.671, 0.7518], ["O", "1a", 0.2906, 0.9322, 0.3091], ["O", "1a", 0.5322, 0.3079, 0.6959], ["O", "1a", 0.7277, 0.6954, 0.068], ["O", "1a", 0.7883, 0.2534, 0.325], ["O", "1a", 0.7876, 0.9318, 0.6182]], "relaxed_in": "r²SCAN+U (U = 2.3 eV on Co)", "starting_structure": "a calculated one from the Alexandria database"}, "values": {"static_permittivity": 10.4, "electronic_permittivity": 3.11, "ionic_permittivity": 7.3, "refractive_index": 1.76, "principal_refractive_indices": [1.708, 1.785, 1.795], "birefringence": 0.087, "reflectance_below_the_gap": 0.076, "electronic_polarisability_Å3_per_formula_unit": 11.9, "static_permittivity_tensor": [[13.7, -0.83, -3.7], [-0.83, 7.31, -0.03], [-3.7, -0.03, 10.2]], "electronic_permittivity_tensor": [[3.03, 0.09, 0.1], [0.09, 3.17, -0.07], [0.1, -0.07, 3.13]], "born_charges_e": [{"site": "Cu", "mean": 2.28, "tensor": [[2.11, 0.26, 0.14], [0.23, 2.39, -0.13], [0.09, -0.13, 2.33]]}, {"site": "Co", "mean": 2.4, "tensor": [[2.07, 0.06, 0.17], [0.01, 2.57, -0.19], [0.11, -0.13, 2.56]]}, {"site": "P1", "mean": 4.17, "tensor": [[4.31, -0.08, -0.05], [0.37, 4.29, 0.18], [-0.06, 0.18, 3.9]]}, {"site": "P2", "mean": 4.04, "tensor": [[4.27, 0.05, -0.06], [-0.11, 3.78, 0.06], [0.31, 0.09, 4.06]]}, {"site": "O1", "mean": -1.77, "tensor": [[-1.61, -0.73, 0.41], [-0.82, -2.35, 0.46], [0.37, 0.34, -1.36]]}, {"site": "O2", "mean": -1.76, "tensor": [[-1.74, 0.59, -0.58], [0.46, -1.7, 0.48], [-0.49, 0.44, -1.84]]}, {"site": "O3", "mean": -1.86, "tensor": [[-2.13, -0.45, -0.72], [-0.42, -1.52, -0.06], [-0.79, -0.25, -1.91]]}, {"site": "O4", "mean": -2.09, "tensor": [[-1.99, 0.81, 1.14], [0.83, -1.82, -1.09], [1.15, -1.09, -2.45]]}, {"site": "O5", "mean": -1.84, "tensor": [[-1.91, -0.62, -0.55], [-0.8, -1.86, -0.35], [-0.55, -0.16, -1.75]]}, {"site": "O6", "mean": -1.75, "tensor": [[-1.65, -0.57, 0.46], [-0.42, -2.09, 0.23], [0.34, 0.29, -1.52]]}, {"site": "O7", "mean": -1.81, "tensor": [[-1.73, 0.69, -0.36], [0.67, -1.69, 0.4], [-0.47, 0.42, -2.02]]}], "infrared_active_frequencies_cm-1": [58, 86, 130, 149, 156, 189, 196, 213, 270, 320, 350, 365, 372, 388, 405, 412, 466, 505, 519, 527, 565, 590, 714, 930, 1011, 1048, 1071, 1103, 1108, 1140], "permittivity_that_each_adds": [1.98, 1.22, 0.09, 1.0, 0.02, 0.21, 0.06, 0.14, 0.51, 0.15, 0.08, 0.1, 0.01, 0.04, 0.03, 0.09, 0.03, 0.06, 0.46, 0.05, 0.07, 0.07, 0.0, 0.14, 0.21, 0.02, 0.19, 0.09, 0.09, 0.08], "other_optical_frequencies_cm-1": [], "highest_polar_longitudinal_frequency_cm-1": 1236}, "ground_state": {"method": "r²SCAN+U", "program": "dft", "energy_above_hull_meV_per_atom": 25, "magnetic_order": "antiferromagnetic"}, "notes_on_the_results": {"notes": ["Of the 7.30 that the ions add to the mean permittivity, 1.98 comes from the vibration at 58 cm⁻¹ (kinetic energy 75% O and 17% Co), 1.22 from that at 86 cm⁻¹ (65% Cu and 25% O) and 1.00 from that at 149 cm⁻¹ (48% O and 38% Co). The polar vibrations' mean frequency, weighted by what each adds and taken over inverse squares, is 94 cm⁻¹.", "The lowest optical vibration's kinetic energy is 75% O and 17% Co, and the highest one's 59% O and 41% P.", "Where the gap without exact exchange is narrow or closed, as it is here, HSE06's electronic permittivity can be far off.", "For comparison, the crystal was relaxed again and calculated wholly in PBEsol, with a U of 3.32 eV on Co and 7 eV on Cu. Its volume there is the same. Its gap on the k-mesh is then 1.34 eV. That gives a mean electronic permittivity of 3.80 and a static one of 11.3, with the lowest vibration at 58 cm⁻¹. That relaxation, and any run in PBEsol with phonons or Berry phases, count in this record's times, but not in its values.", "The remaining notes are on the crystal's structure and ground state.", "The crystal lies 25 meV per atom above another structure of this formula, one built by analogy with a form of ZnCoP₂O₇, in space group P2_1/c.", "The crystal has moments on Cu, which has no U, and in our tests on such compounds the gap in r²SCAN+U was typically a third of HSE06's."]}, "run_times": {"this_property": ["r²SCAN+U finite-difference Γ-point phonons with their ground state (22 atoms, 112 k-points, spin-polarised): 56 min on 16 vCPUs (Intel Xeon).", "r²SCAN+U finite-difference Γ-point phonons with their ground state (22 atoms, 450 k-points, spin-polarised): 96 min on 32 vCPUs (Intel Xeon).", "r²SCAN+U single point with Berry-phase polarisation, 67 runs (22 atoms, 196 k-points, spin-polarised): 66 s to 4.5 min each on 16 vCPUs (Intel Xeon), summing to 2.5 h.", "HSE06 single point (22 atoms, 40 k-points, spin-polarised): 20 min on 16 vCPUs (Intel Xeon).", "HSE06 DFPT permittivity and Born charges with their ground state (22 atoms, 40 k-points, further k-points of its own for the field's response, spin-polarised): 17 min on 32 vCPUs (Intel Xeon).", "PBEsol+U single point, 4 runs (22 atoms, spin-polarised): from 17 s to 29 s (both of those: 24 k-points, light settings) on 4 vCPUs, summing to 91 s.", "PBEsol+U single point (22 atoms, 168 k-points, spin-polarised): 26 s on 16 vCPUs (AMD EPYC).", "PBEsol+U search for the lowest filling of the orbitals, 2 runs (22 atoms, 18 k-points, spin-polarised, light settings): 15 to 72 s each on 4 vCPUs.", "PBEsol+U relaxation (22 atoms, 48 k-points, spin-polarised, 9 steps): 37 s on 16 vCPUs (AMD EPYC).", "PBEsol+U single point with band energies, 3 runs (22 atoms, 168 k-points, spin-polarised): from 34 s (bands at 45 k-points) to 64 s (bands at 153 k-points) on 16 vCPUs (AMD EPYC), summing to 2.3 min.", "PBEsol+U DFPT Γ-point phonons, permittivity and Born charges with their ground state (22 atoms, 112 k-points, 128-point k-mesh for the field's response in a reduced basis, spin-polarised): 5.0 h on 16 vCPUs (Intel Xeon).", "Together these used 202 vCPU-hours."]}}